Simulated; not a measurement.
{"formula": "Ti3NbIn", "space_group": "Cmcm", "property": "Bader charges", "method": {"name": "r²SCAN, with Bader's analysis of the density", "program": "our DFT code", "known_error": "In our tests on over 100 crystals, our DFT code's and VASP's mean charges of an element differed by 0.01 e in the median, and by about 0.3 e at most, in perchlorates, where our DFT code's match a calculation with all the electrons."}, "notes": ["Sites are numbered by element in the order of the structure's list, and are given only where an element's atoms differ by 0.05 e or more.", "A Bader charge is not an oxidation state: in a salt it's usually smaller, and in an alloy it also counts how the atoms share the space.", "Our own script averages the atoms' charges, and gives any maximum of the density on a bond between two like atoms of a non-metal or metalloid to those atoms.", "Electrons between the atoms, as in an electride, count as an atom's unless the density has a maximum there.", "The remaining notes are on the crystal's structure and ground state.", "r²SCAN can give a metal moments that are too large, or that the real one lacks, and can choose the wrong order."], "structure": {"cell": {"a": 4.637, "b": 17.081, "c": 4.643}, "sites": [["Ti", "4c", 0, 0.0536, 0.25], ["Ti", "4c", 0, 0.6609, 0.25], ["Ti", "4c", 0, 0.8396, 0.25], ["Nb", "4c", 0, 0.2413, 0.25], ["In", "4c", 0, 0.4424, 0.25]], "relaxed_in": "r²SCAN", "starting_structure": "a calculated one from the Alexandria database"}, "values": {"mean_charges_e": {"Ti": 0.71, "Nb": -1.01, "In": -1.13}, "charges_of_unlike_sites_e": {"Ti1": 0.67, "Ti2": 0.69, "Ti3": 0.78}, "mean_basin_volumes_Å3": {"Ti": 14.1, "Nb": 23.0, "In": 26.7}}, "ground_state": {"method": "r²SCAN", "program": "our DFT code", "energy_above_hull_meV_per_atom": 57, "magnetic_order": "ferromagnetic"}, "run_times": {"this_property": ["Our DFT code, r²SCAN single point with Bader charges (10 atoms, 576 k-points, spin-polarised): 33 s on 16 vCPUs (AMD EPYC)."]}}